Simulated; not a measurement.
{"material": "monolayer SnSe on In(101)", "family": "contacts to monolayer semiconductors", "design": {"channel": "SnSe", "contact": "In", "face": null}, "system": "monolayer SnSe on In(101)", "channel": "SnSe", "contact": "In", "contact_structure": "body-centred tetragonal", "contact_face": "(101)", "method": "One unstrained sheet on a slab of the contact, relaxed in r²SCAN+rVV10 by our DFT code, with 0.1 eV of Gaussian smearing, from a structure that the learned potential PET-MAD had chosen and relaxed. The free sheet's HSE06 band edges, with spin–orbit shifts from r²SCAN in VASP, are placed by the electrostatic potential at the sheet's innermost atoms. The values are the cells' weighted mean.", "check_against_measurements": {"summary": "Against published spectra of 18 monolayers on clean conductors (such as those of Bruix et al.), hole barriers were 0.20 eV off (root mean square, and 0.64 at worst), and the change from one channel to another 0.13 eV off, while three monolayer transistors' electron barriers (Xing et al. and Liu et al.) were 0.16 to 0.63 eV under the calculated ones. The change from one contact to another is much less sure: in those spectra it was 0.23 eV off, no better than predicting no change (0.20), and in devices, mostly of thicker flakes that were calculated as one sheet, it was 0.34 eV off against 0.42, a gain that rests on one laboratory's series, with only 5 of 14 large calculated changes measured at half their size or more. One more measured contact gave no result, as its relaxation didn't settle. A later comparison, with one spectrum each of MoSSe, WSSe, PtTe₂, phosphorene, arsenene and PbI₂ (such as that of Sakano et al.), was worse: their hole barriers were 0.38 eV off (0.73 for phosphorene), and a change of channel 0.41 eV, against 0.73 for predicting none. Beyond those, only the dichalcogenides of Mo and W, PtSe₂, InSe and GaSe were compared. The other properties, the metallic compounds and most of the other contacts weren't.", "properties": {"electron barrier": {"bar": "missed, with an error of 0.23 eV in a change of contact in spectra, against 0.20 for predicting no change, though it met the bar in devices and, over all the spectra, for a change of channel", "least_change_taken_as_resolved": "0.45 eV"}, "hole barrier": {"bar": "missed, with an error of 0.23 eV in a change of contact in spectra, against 0.20 for predicting no change, though it met the bar in devices and, over all the spectra, for a change of channel", "least_change_taken_as_resolved": "0.45 eV"}}, "failed": {"a barrier's change between two contacts, against spectra": "an error in a change of 0.23 eV, against a bar of 0.40 and 0.20 for predicting no change, though it beat that against devices"}}, "limits": "This is an ideal, clean and static contact to an undoped sheet, unlike a metal that is evaporated straight onto one. The free sheet's edges are moved rigidly, which leaves out the contact's screening of the gap and the mixing of their states. Barriers read from transistors can be far lower. Only pure Fe, Co and Ni have spin, and no charge density wave is looked for, though a contact's free top layer can relax into one. The sheet can shift one thin slab's work function by up to about 0.3 eV.", "definitions": "The electron barrier is the sheet's conduction edge less the Fermi level, and the hole barrier the Fermi level less its valence edge. The spacing is between the two facing planes of atoms. The work of separation parts the two without letting either relax.", "free_sheet": {"structure": "puckered", "lattice_A": [4.163, 4.5], "ionisation_energy_eV": 4.752, "electron_affinity_eV": 3.206}, "values": {"electron_barrier_eV": 0.581, "hole_barrier_eV": 0.964, "work_function_of_slab_underside_eV": 3.947, "vacuum_level_change_on_adding_sheet_eV": 0.028, "rigid_work_of_separation_J_per_m2": 0.538, "spacing_between_outer_planes_A": 3.122}, "cells": [{"contact_thickness": "4 planes", "contact_strains": [0.0032, -0.0182], "area_A2": 112.41, "weight": 0.5, "values": {"electron_barrier_eV": 0.572, "hole_barrier_eV": 0.973, "work_function_of_slab_underside_eV": 3.906, "vacuum_level_change_on_adding_sheet_eV": 0.042, "rigid_work_of_separation_J_per_m2": 0.533, "spacing_between_outer_planes_A": 3.124}, "largest_force_eV_per_A": 0.03, "structure_from_learned_potential": {"cell_A": [[8.326, 4.5, 0.0], [-8.326, 9.0, 0.0], [0.0, 0.0, 28.262]], "symbols": ["Sn", "Sn", "Se", "Se", "Sn", "Sn", "Se", "Se", "Sn", "Sn", "Se", "Se", "Sn", "Sn", "Se", "Se", "Sn", "Sn", "Se", "Se", "Sn", "Sn", "Se", "Se", "In", "In", "In", "In", "In", "In", "In", "In", "In", "In", "In", "In", "In", "In", "In", "In", "In", "In", "In", "In", "In", "In", "In", "In", "In", "In", "In", "In", "In", "In", "In", "In", "In", "In", "In", "In", "In", "In", "In", "In", "In", "In", "In", "In", "In", "In", "In", "In"], "positions_A": [[-6.975, 15.101, 18.304], [-4.884, 17.349, 21.219], [-6.977, 15.471, 21.014], [-4.899, 17.657, 18.479], [-6.97, 19.602, 18.281], [-4.86, 21.826, 21.247], [-6.946, 19.961, 21.003], [-4.842, 22.162, 18.525], [-2.781, 10.552, 18.286], [-0.688, 12.868, 21.206], [-2.777, 11.008, 20.977], [-0.668, 13.217, 18.467], [-2.775, 15.116, 18.312], [-0.682, 17.336, 21.237], [-2.782, 15.467, 21.005], [-0.693, 17.646, 18.506], [-2.791, 19.571, 18.291], [-0.733, 21.838, 21.262], [-2.786, 19.921, 21.003], [-0.732, 22.183, 18.541], [1.424, 15.116, 18.293], [3.466, 17.371, 21.224], [1.413, 15.46, 21.005], [3.447, 17.738, 18.489], [5.564, 6.402, 15.144], [5.4, 2.807, 15.266], [2.984, 8.37, 15.263], [2.845, 4.797, 15.142], [2.554, 1.434, 15.149], [0.056, 10.062, 15.116], [0.257, 6.806, 15.232], [-0.038, 3.443, 15.261], [-0.213, -0.14, 15.207], [-2.726, 8.592, 15.091], [-2.608, 5.396, 15.132], [-5.545, 7.194, 15.204], [4.736, 7.916, 12.417], [4.736, 4.541, 12.417], [1.961, 9.791, 12.417], [1.961, 6.416, 12.417], [1.961, 3.041, 12.417], [-0.814, 11.666, 12.417], [-0.814, 8.291, 12.417], [-0.814, 4.916, 12.417], [-0.814, 1.541, 12.417], [-3.59, 10.166, 12.417], [-3.59, 6.791, 12.417], [-6.365, 8.666, 12.417], [-4.404, 4.956, 9.737], [3.922, 6.081, 9.737], [1.147, 11.332, 9.737], [1.147, 7.956, 9.737], [1.147, 4.581, 9.737], [6.698, 4.206, 9.737], [-1.629, 9.832, 9.737], [-1.629, 6.456, 9.737], [-1.629, 3.081, 9.737], [3.922, 2.706, 9.737], [-4.404, 8.332, 9.737], [1.147, 1.206, 9.737], [-5.219, 6.497, 7.0], [3.108, 7.622, 7.0], [0.332, 12.872, 7.0], [0.332, 9.497, 7.0], [0.332, 6.122, 7.0], [5.883, 5.747, 7.0], [-2.443, 11.372, 7.0], [-2.443, 7.997, 7.0], [-2.443, 4.622, 7.0], [3.108, 4.247, 7.0], [-5.219, 9.872, 7.0], [0.332, 2.747, 7.0]]}, "structure_after_dft": {"cell_A": [[8.326, 4.5, 0.0], [-8.326, 9.0, 0.0], [0.0, 0.0, 28.262]], "symbols": ["Sn", "Sn", "Se", "Se", "Sn", "Sn", "Se", "Se", "Sn", "Sn", "Se", "Se", "Sn", "Sn", "Se", "Se", "Sn", "Sn", "Se", "Se", "Sn", "Sn", "Se", "Se", "In", "In", "In", "In", "In", "In", "In", "In", "In", "In", "In", "In", "In", "In", "In", "In", "In", "In", "In", "In", "In", "In", "In", "In", "In", "In", "In", "In", "In", "In", "In", "In", "In", "In", "In", "In", "In", "In", "In", "In", "In", "In", "In", "In", "In", "In", "In", "In"], "positions_A": [[-6.971, 15.092, 18.252], [-4.889, 17.315, 21.189], [-6.97, 15.457, 20.972], [-4.894, 17.666, 18.46], [-6.974, 19.574, 18.251], [-4.869, 21.813, 21.213], [-6.956, 19.966, 20.97], [-4.862, 22.196, 18.505], [-2.792, 10.568, 18.236], [-0.69, 12.836, 21.179], [-2.769, 10.991, 20.947], [-0.673, 13.231, 18.449], [-2.776, 15.097, 18.28], [-0.69, 17.335, 21.208], [-2.786, 15.478, 20.983], [-0.716, 17.685, 18.485], [-2.804, 19.562, 18.249], [-0.737, 21.811, 21.21], [-2.807, 19.94, 20.973], [-0.728, 22.174, 18.502], [1.425, 15.115, 18.27], [3.473, 17.347, 21.202], [1.395, 15.486, 20.988], [3.47, 17.719, 18.48], [5.558, 6.412, 15.094], [5.392, 2.893, 15.14], [2.945, 8.35, 15.178], [2.81, 4.866, 15.151], [2.577, 1.465, 15.114], [0.05, 10.148, 15.089], [0.174, 6.869, 15.138], [-0.032, 3.461, 15.185], [-0.194, -0.079, 15.182], [-2.709, 8.62, 15.112], [-2.634, 5.356, 15.088], [-5.507, 7.183, 15.119], [4.736, 7.916, 12.427], [4.736, 4.541, 12.427], [1.961, 9.791, 12.427], [1.961, 6.416, 12.427], [1.961, 3.041, 12.427], [-0.814, 11.666, 12.427], [-0.814, 8.291, 12.427], [-0.814, 4.916, 12.427], [-0.814, 1.541, 12.427], [-3.59, 10.166, 12.427], [-3.59, 6.791, 12.427], [-6.365, 8.666, 12.427], [-4.404, 4.956, 9.765], [3.922, 6.081, 9.765], [1.147, 11.332, 9.765], [1.147, 7.956, 9.765], [1.147, 4.581, 9.765], [6.698, 4.206, 9.765], [-1.629, 9.832, 9.765], [-1.629, 6.456, 9.765], [-1.629, 3.081, 9.765], [3.922, 2.706, 9.765], [-4.404, 8.332, 9.765], [1.147, 1.206, 9.765], [-5.219, 6.497, 7.075], [3.108, 7.622, 7.075], [0.332, 12.872, 7.075], [0.332, 9.497, 7.075], [0.332, 6.122, 7.075], [5.883, 5.747, 7.075], [-2.443, 11.372, 7.075], [-2.443, 7.997, 7.075], [-2.443, 4.622, 7.075], [3.108, 4.247, 7.075], [-5.219, 9.872, 7.075], [0.332, 2.747, 7.075]]}}, {"contact_thickness": "5 planes", "contact_strains": [0.0032, -0.0182], "area_A2": 112.41, "weight": 0.5, "values": {"electron_barrier_eV": 0.591, "hole_barrier_eV": 0.954, "work_function_of_slab_underside_eV": 3.987, "vacuum_level_change_on_adding_sheet_eV": 0.014, "rigid_work_of_separation_J_per_m2": 0.543, "spacing_between_outer_planes_A": 3.119}, "largest_force_eV_per_A": 0.015, "structure_from_learned_potential": {"cell_A": [[8.326, 4.5, 0.0], [-8.326, 9.0, 0.0], [0.0, 0.0, 31.035]], "symbols": ["Sn", "Sn", "Se", "Se", "Sn", "Sn", "Se", "Se", "Sn", "Sn", "Se", "Se", "Sn", "Sn", "Se", "Se", "Sn", "Sn", "Se", "Se", "Sn", "Sn", "Se", "Se", "In", "In", "In", "In", "In", "In", "In", "In", "In", "In", "In", "In", "In", "In", "In", "In", "In", "In", "In", "In", "In", "In", "In", "In", "In", "In", "In", "In", "In", "In", "In", "In", "In", "In", "In", "In", "In", "In", "In", "In", "In", "In", "In", "In", "In", "In", "In", "In", "In", "In", "In", "In", "In", "In", "In", "In", "In", "In", "In", "In"], "positions_A": [[-1.528, 11.218, 21.066], [0.554, 13.468, 23.98], [-1.538, 11.587, 23.778], [0.54, 13.778, 21.238], [-1.553, 15.696, 21.053], [0.562, 17.935, 24.0], [-1.524, 16.068, 23.77], [0.577, 18.255, 21.273], [2.641, 6.656, 21.029], [4.733, 8.976, 23.968], [2.65, 7.111, 23.728], [4.76, 9.335, 21.235], [2.663, 11.238, 21.082], [4.759, 13.462, 24.0], [2.658, 11.593, 23.773], [4.75, 13.772, 21.269], [2.65, 15.692, 21.069], [4.699, 17.948, 24.035], [2.642, 16.033, 23.779], [4.69, 18.279, 21.315], [6.856, 11.224, 21.059], [8.905, 13.483, 23.99], [6.848, 11.579, 23.772], [8.894, 13.855, 21.258], [5.706, 6.388, 17.894], [5.768, 3.061, 18.0], [2.594, 8.034, 18.011], [2.942, 4.862, 17.846], [2.903, 1.648, 17.91], [-0.018, 10.01, 17.908], [-0.274, 6.709, 17.915], [0.1, 3.514, 17.979], [0.174, 0.108, 17.998], [-2.911, 8.648, 18.004], [-3.02, 5.112, 17.956], [-5.626, 7.083, 17.916], [4.736, 7.916, 15.171], [4.736, 4.541, 15.171], [1.961, 9.791, 15.171], [1.961, 6.416, 15.171], [1.961, 3.041, 15.171], [-0.814, 11.666, 15.171], [-0.814, 8.291, 15.171], [-0.814, 4.916, 15.171], [-0.814, 1.541, 15.171], [-3.59, 10.166, 15.171], [-3.59, 6.791, 15.171], [-6.365, 8.666, 15.171], [-4.404, 4.956, 12.452], [3.922, 6.081, 12.452], [1.147, 11.332, 12.452], [1.147, 7.956, 12.452], [1.147, 4.581, 12.452], [6.698, 4.206, 12.452], [-1.629, 9.832, 12.452], [-1.629, 6.456, 12.452], [-1.629, 3.081, 12.452], [3.922, 2.706, 12.452], [-4.404, 8.332, 12.452], [1.147, 1.206, 12.452], [-5.219, 6.497, 9.746], [3.108, 7.622, 9.746], [0.332, 12.872, 9.746], [0.332, 9.497, 9.746], [0.332, 6.122, 9.746], [5.883, 5.747, 9.746], [-2.443, 11.372, 9.746], [-2.443, 7.997, 9.746], [-2.443, 4.622, 9.746], [3.108, 4.247, 9.746], [-5.219, 9.872, 9.746], [0.332, 2.747, 9.746], [-6.033, 8.038, 7.0], [2.293, 9.163, 7.0], [-0.482, 0.912, 7.0], [-0.482, 11.038, 7.0], [-0.482, 7.662, 7.0], [5.069, 7.288, 7.0], [5.069, 3.912, 7.0], [-3.258, 9.538, 7.0], [-3.258, 6.162, 7.0], [2.293, 5.787, 7.0], [2.293, 2.412, 7.0], [-0.482, 4.287, 7.0]]}, "structure_after_dft": {"cell_A": [[8.326, 4.5, 0.0], [-8.326, 9.0, 0.0], [0.0, 0.0, 31.035]], "symbols": ["Sn", "Sn", "Se", "Se", "Sn", "Sn", "Se", "Se", "Sn", "Sn", "Se", "Se", "Sn", "Sn", "Se", "Se", "Sn", "Sn", "Se", "Se", "Sn", "Sn", "Se", "Se", "In", "In", "In", "In", "In", "In", "In", "In", "In", "In", "In", "In", "In", "In", "In", "In", "In", "In", "In", "In", "In", "In", "In", "In", "In", "In", "In", "In", "In", "In", "In", "In", "In", "In", "In", "In", "In", "In", "In", "In", "In", "In", "In", "In", "In", "In", "In", "In", "In", "In", "In", "In", "In", "In", "In", "In", "In", "In", "In", "In"], "positions_A": [[-1.521, 11.209, 21.018], [0.547, 13.448, 23.953], [-1.53, 11.584, 23.74], [0.538, 13.796, 21.224], [-1.563, 15.684, 21.018], [0.56, 17.928, 23.968], [-1.529, 16.082, 23.737], [0.568, 18.28, 21.257], [2.635, 6.661, 20.975], [4.728, 8.952, 23.946], [2.657, 7.101, 23.688], [4.755, 9.345, 21.223], [2.653, 11.207, 21.038], [4.753, 13.454, 23.964], [2.653, 11.606, 23.736], [4.738, 13.796, 21.243], [2.635, 15.682, 21.024], [4.702, 17.93, 23.987], [2.636, 16.05, 23.741], [4.699, 18.279, 21.28], [6.849, 11.224, 21.03], [8.91, 13.458, 23.973], [6.838, 11.592, 23.746], [8.904, 13.835, 21.261], [5.611, 6.502, 17.846], [5.649, 3.211, 17.929], [2.518, 8.24, 17.918], [2.832, 5.007, 17.845], [2.834, 1.739, 17.856], [-0.121, 10.17, 17.881], [-0.294, 6.815, 17.889], [0.025, 3.582, 17.922], [0.102, 0.202, 17.947], [-2.968, 8.755, 17.964], [-3.048, 5.234, 17.918], [-5.688, 7.197, 17.862], [4.736, 7.916, 15.16], [4.736, 4.541, 15.16], [1.961, 9.791, 15.16], [1.961, 6.416, 15.16], [1.961, 3.041, 15.16], [-0.814, 11.666, 15.16], [-0.814, 8.291, 15.16], [-0.814, 4.916, 15.16], [-0.814, 1.541, 15.16], [-3.59, 10.166, 15.16], [-3.59, 6.791, 15.16], [-6.365, 8.666, 15.16], [-4.404, 4.956, 12.464], [3.922, 6.081, 12.464], [1.147, 11.332, 12.464], [1.147, 7.956, 12.464], [1.147, 4.581, 12.464], [6.698, 4.206, 12.464], [-1.629, 9.832, 12.464], [-1.629, 6.456, 12.464], [-1.629, 3.081, 12.464], [3.922, 2.706, 12.464], [-4.404, 8.332, 12.464], [1.147, 1.206, 12.464], [-5.219, 6.497, 9.781], [3.108, 7.622, 9.781], [0.332, 12.872, 9.781], [0.332, 9.497, 9.781], [0.332, 6.122, 9.781], [5.883, 5.747, 9.781], [-2.443, 11.372, 9.781], [-2.443, 7.997, 9.781], [-2.443, 4.622, 9.781], [3.108, 4.247, 9.781], [-5.219, 9.872, 9.781], [0.332, 2.747, 9.781], [-6.033, 8.038, 7.075], [2.293, 9.163, 7.075], [-0.482, 0.912, 7.075], [-0.482, 11.038, 7.075], [-0.482, 7.662, 7.075], [5.069, 7.288, 7.075], [5.069, 3.912, 7.075], [-3.258, 9.538, 7.075], [-3.258, 6.162, 7.075], [2.293, 5.787, 7.075], [2.293, 2.412, 7.075], [-0.482, 4.287, 7.075]]}}], "run_times": ["starting structure from the learned potential PET-MAD, 2 runs (72 to 84 atoms): 36 to 37 s each on 16 vCPUs (Intel Xeon).", "r²SCAN+rVV10 relaxation in our DFT code, 2 runs (72 to 84 atoms): 342 to 745 s each on 16 vCPUs (AMD EPYC).", "r²SCAN+rVV10 single point in our DFT code, 2 runs (72 to 84 atoms): 186 to 282 s each on 60 vCPUs (AMD EPYC, Intel Xeon).", "r²SCAN+rVV10 single points on the whole and its two parts in our DFT code, 2 runs (72 to 84 atoms): 145 to 212 s each on 16 vCPUs (AMD EPYC, Intel Xeon)."]}